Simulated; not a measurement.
{"material": "amorphous Ga₂₆S₇₄", "family": "selector and phase-change alloys", "design": {"base": "S", "second": "Ga", "second_percent": 26, "third": null, "third_percent": 0, "fourth": null, "fourth_percent": 0}, "nominal_atomic_percent": {"Ga": 26.0, "S": 74.0}, "method": "One cell of this glass, which learned potentials quenched from the melt and DFT then relaxed. One cell's values scatter about the glass's. The melts were cooled under a load, which was chosen to bring six trial glasses near their measured densities. So fast a quench leaves more disorder than a real glass has, and the composition may really crystallise or unmix. VASP then calculated the cells in r²SCAN+rVV10 at one k-point, without spin. A cell counts as relaxed if no force is over 0.15 eV/Å. A learned potential proposes how the ions follow a strain or a field, and directions in which it slides are pinned. That can leave one cell's modulus a fifth too high. The moduli are Voigt's averages, an upper bound. Neighbours are counted within 0.4 Å of the sum of their covalent radii but not across four-membered rings, and their means are over the atoms. The mean bond length averages each kind of bond's median. The formation energy is from the elements' crystals and molecules, whose runs had their own cutoff and k-meshes, with no correction. The electrons' responses are plain r²SCAN's. The spectrum is of independent electrons on a finer mesh, with the empty bands raised by HSE06's shift. Tauc's line is fitted where α is 100,000 to 400,000 per cm. The index is at 1550 nm, from that spectrum alone. The index leaves out the defects' absorption, below the Tauc gap or under 0.25 eV in r²SCAN. A nearly gapless cell's index can be a fifth from the others'.", "check_against_measurements": {"summary": "Against measurements on chalcogenide films and glasses, this method's mean error, and its root-mean-square error in a change, were: density 3% low and 4% (32 cases, and 1 with no value); Young's modulus 14% low and 20% (32 cases); index 7% high and 11% (18 cases); dielectric constant κ 4% high and 24% (8 cases, and 2 with no value); Tauc gap 22% low and 29% (27 cases). Over amorphous materials of all sorts, they were 1% high and 2% for 50 bond lengths, and 1% high and 13% for 53 coordination numbers. Between like materials the Tauc gap did no better than predicting no change. There were too few cases to judge dielectric constant κ. No formation energy or thermal conductivity was compared.", "properties": {"density": {"bar": "met", "least_change_taken_as_resolved": "10%"}, "Young's modulus": {"bar": "missed, with an error in a change of 20%, against a bar of 13% and 44% for predicting no change", "least_change_taken_as_resolved": "22%"}, "refractive index": {"bar": "missed, with an error in a change of 11%, against a bar of 3.5% and 22% for predicting no change", "least_change_taken_as_resolved": "13%"}, "mean bond length": {"bar": "missed, with an error in a change of 2.7% among films, against a bar of 2% and 22% for predicting no change", "least_change_taken_as_resolved": "4%"}, "mean coordination number": {"bar": "missed, with an error in a change of 13% (15% among films), against a bar of 10% and 69% for predicting no change", "least_change_taken_as_resolved": "17%"}}, "failed": {"Tauc gap, between like materials": "an error in a change of 29%, against a bar of 9% and 24% for predicting no change"}}, "atoms_in_the_cell": {"Ga": 26, "S": 74}, "density_g_per_cm3": 2.783, "youngs_modulus_gpa": 19.196, "mean_coordination": 2.74, "mean_bond_length_angstrom": 2.252, "formation_energy_ev_per_atom": -0.364, "bulk_modulus_gpa": 15.503, "shear_modulus_gpa": 7.419, "failures": [], "structure_from_the_learned_potential": {"cubic_cell_side_angstrom": 13.511, "positions_angstrom": {"Ga": [[2.909, 3.772, 3.908], [11.358, 0.284, 0.808], [2.297, 7.537, 11.021], [10.756, 1.26, 10.948], [9.678, 4.473, 4.028], [6.508, 8.81, 2.308], [5.18, 2.841, 0.645], [9.565, 8.108, 3.2], [4.047, 0.763, 3.879], [0.74, 0.825, 5.639], [3.797, 6.964, 3.335], [5.158, 5.099, 11.766], [10.775, 1.034, 4.511], [8.658, 2.532, 1.58], [12.982, 3.604, 3.81], [11.381, 13.211, 7.614], [11.93, 3.361, 6.941], [7.167, 10.097, 12.462], [4.942, 0.324, 8.577], [0.967, 11.808, 7.847], [12.172, 9.202, 7.473], [6.988, 6.748, 5.286], [4.875, 6.455, 8.582], [10.453, 8.473, 10.802], [8.045, 0.91, 12.261], [8.911, 7.818, 13.302]], "S": [[4.599, 7.074, 10.873], [9.924, 0.677, 8.979], [2.739, 1.086, 8.545], [1.254, 3.795, 2.26], [6.086, 6.717, 3.165], [10.021, 2.853, 5.722], [7.774, 3.726, 3.187], [6.62, 8.132, 0.096], [3.45, 9.542, 13.474], [1.916, 9.496, 12.12], [3.186, 4.908, 8.291], [6.914, 1.264, 0.67], [3.059, 11.179, 8.885], [5.239, 13.502, 10.766], [4.753, 2.744, 2.93], [6.505, 8.683, 6.461], [4.642, 10.107, 2.605], [3.012, 12.739, 2.595], [4.648, 8.282, 7.197], [0.692, 6.008, 11.544], [3.402, 9.127, 3.894], [11.344, 9.361, 4.358], [5.322, 3.357, 10.322], [12.507, 11.957, 1.466], [9.066, 2.901, 11.58], [6.122, 1.728, 7.305], [11.956, 7.481, 9.028], [0.718, 12.344, 0.409], [12.973, 1.291, 3.802], [1.92, 13.126, 9.616], [6.337, 4.93, 6.436], [10.675, 6.159, 8.042], [1.292, 12.168, 5.73], [7.003, 0.553, 5.863], [12.696, 7.806, 4.647], [13.046, 1.357, 7.535], [2.735, 1.985, 5.378], [1.082, 5.859, 1.875], [10.328, 9.433, 6.189], [10.217, 7.052, 1.399], [8.213, 9.854, 3.252], [5.628, 12.94, 4.837], [3.399, 2.134, 12.914], [3.019, 5.684, 4.957], [11.193, 4.362, 8.856], [10.555, 12.647, 5.639], [11.368, 4.431, 2.573], [9.75, 3.638, 13.401], [12.709, 1.99, 0.049], [1.977, 7.993, 8.778], [1.751, 0.309, 1.336], [6.94, 5.579, 8.31], [12.441, 8.918, 11.913], [12.876, 1.715, 11.531], [0.379, 8.643, 6.066], [4.298, 11.882, 7.466], [12.484, 11.207, 8.68], [9.198, 6.708, 11.353], [6.27, 10.048, 10.317], [7.644, 8.954, 9.3], [10.03, 13.227, 12.523], [7.258, 13.16, 10.596], [4.209, 11.357, 12.75], [3.463, 3.415, 11.314], [5.981, 4.877, 0.242], [9.407, 9.942, 9.254], [1.505, 6.09, 8.237], [9.272, 6.572, 4.943], [5.978, 11.634, 0.173], [12.949, 7.127, 12.738], [9.785, 0.679, 2.447], [9.384, 10.003, 12.684], [2.95, 6.346, 1.259], [13.46, 4.492, 5.786]]}}, "structure_relaxed_by_dft": {"cubic_cell_side_angstrom": 13.567, "positions_angstrom": {"Ga": [[2.913, 3.755, 3.932], [11.442, 0.224, 0.878], [2.382, 7.451, 11.11], [10.868, 1.246, 11.068], [9.683, 4.505, 4.044], [6.522, 8.717, 2.124], [5.182, 2.733, 0.61], [9.56, 8.181, 3.232], [3.92, 0.727, 4.044], [0.758, 0.95, 5.825], [3.802, 6.861, 3.182], [5.077, 5.013, 11.758], [10.881, 1.061, 4.595], [8.705, 2.452, 1.678], [13.039, 3.659, 3.881], [11.436, 13.366, 7.719], [11.92, 3.476, 6.974], [7.321, 9.954, 12.315], [4.905, 0.337, 8.785], [0.947, 12.033, 8.155], [12.219, 9.411, 7.5], [6.931, 6.697, 5.245], [4.776, 6.464, 8.566], [10.608, 8.536, 10.816], [8.174, 0.887, 12.368], [9.203, 7.782, 13.347]], "S": [[4.679, 7.068, 10.9], [9.985, 0.809, 9.089], [2.718, 1.176, 8.732], [1.243, 3.787, 2.299], [6.092, 6.673, 3.069], [10.042, 2.884, 5.748], [7.781, 3.729, 3.2], [6.873, 7.992, 13.518], [3.936, 9.595, 13.138], [2.073, 9.342, 12.472], [2.814, 5.203, 8.484], [6.987, 1.181, 0.709], [2.966, 11.293, 9.262], [5.367, 0.112, 10.998], [4.68, 2.591, 2.909], [6.369, 8.635, 6.37], [4.524, 9.991, 2.211], [2.492, 12.799, 3.047], [4.512, 8.243, 7.1], [0.722, 5.972, 11.538], [3.241, 9.087, 3.453], [11.286, 9.481, 4.409], [4.991, 3.43, 10.131], [12.683, 11.972, 1.463], [9.208, 2.919, 11.76], [6.141, 1.584, 7.374], [12.098, 7.55, 8.934], [0.817, 12.298, 0.371], [13.089, 1.33, 3.923], [1.834, 13.416, 9.923], [6.381, 4.782, 6.299], [10.699, 6.367, 7.964], [1.294, 12.341, 6.016], [6.889, 0.315, 5.95], [12.727, 8.012, 4.652], [13.068, 1.511, 7.676], [2.763, 2.095, 5.55], [1.104, 5.834, 1.831], [10.32, 9.482, 6.28], [10.521, 7.263, 1.478], [8.097, 9.869, 3.172], [5.407, 12.847, 4.975], [3.38, 2.062, 12.916], [3.088, 5.707, 4.934], [11.022, 4.54, 8.797], [10.624, 12.751, 5.756], [11.402, 4.429, 2.614], [9.951, 3.531, 0.024], [12.758, 2.018, 0.164], [1.955, 8.342, 8.994], [1.881, 0.187, 1.336], [6.745, 5.398, 8.235], [12.68, 8.946, 11.843], [12.952, 1.883, 11.712], [0.357, 8.962, 6.004], [4.217, 11.886, 7.832], [12.46, 11.367, 8.82], [9.592, 6.643, 11.437], [6.387, 9.993, 10.208], [7.764, 8.84, 9.251], [10.159, 13.236, 12.612], [7.348, 13.329, 10.612], [4.421, 11.546, 12.486], [3.291, 3.447, 11.406], [6.08, 4.715, 0.107], [9.482, 9.884, 9.179], [1.527, 6.665, 7.919], [9.235, 6.614, 4.937], [6.183, 11.597, 13.483], [13.111, 7.171, 12.736], [9.881, 0.617, 2.536], [9.551, 9.985, 12.594], [2.978, 6.223, 1.125], [13.48, 4.61, 5.848]]}}, "run_times": ["melt and quench on a learned NEP in LAMMPS, and an anneal on PET-MAD-S 1.6, 6 runs (100 atoms): 1,273 to 1,615 s each on 4 vCPUs (AMD EPYC).", "r²SCAN+rVV10 relaxation in VASP, 6 runs (100 atoms): 755 to 1,902 s each on 16 vCPUs (AMD EPYC, Intel Xeon).", "a step, with no result, 4 runs: 101 to 187 s each on 16 vCPUs (AMD EPYC).", "r²SCAN+rVV10 elastic constants in VASP, 4 runs (100 atoms): 1,704 to 2,010 s each on 16 vCPUs (AMD EPYC, Intel Xeon).", "HSE06 levels in VASP, 4 runs (100 atoms): 231 to 3,163 s each on 16 vCPUs (AMD EPYC).", "r²SCAN optical spectrum in VASP, 4 runs (100 atoms): 769 to 1,336 s each on 16 vCPUs (AMD EPYC).", "r²SCAN+rVV10 elastic constants in VASP, with no result, 2 runs: 221 to 267 s each on 16 vCPUs (Intel Xeon)."]}